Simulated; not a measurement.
{"formula": "C14H8Cl2N4O2", "space_group": "C2/m", "property": "orbital make-up of the electronic states", "method": {"name": "r²SCAN+rVV10, with Löwdin's projections of the states", "program": "our DFT code", "known_error": "In our tests on 61 crystals, our DFT code and VASP agreed within 0.05 eV on a centre and 1 point on a share nine times in ten, but another choice of orbitals often changes a share by 10 to 60% of itself, and typically moves a centre by 0.1 eV, or by 0.3 for an early metal's d and 0.7 for a metal's p."}, "notes": ["Our DFT code projects the states on free atoms' orbitals, made orthogonal by Löwdin's method, and our own script averages over energy, so counts and shares are approximate.", "A shell's centre is the mean energy of the middle 80% of its filled states, over all its element's atoms, and its marks are the means around their 10% and 90% points. Its count includes its share of the bonds, so a formally empty shell has one too.", "What a shell has below the lowest energy that is counted, as in the 2s bands of N, O and F, is left out, so its count can be short.", "Energies are from the valence-band top, and states are counted down to −12 eV. A shell may have gaps between its marks, so its centre is a mean and needn't be a level. Weight in a distant band can pull a mark far out, and the centre too.", "The shares of the highest filled and the lowest empty state are means over any states that are degenerate with them. Those within 0.3 eV can differ, since a flatter band nearby can outweigh that state.", "The rest of the states lies in shells that aren't named, such as most elements' outer s, or in no orbital, as between the atoms.", "The remaining notes are on the crystal's structure and ground state.", "In a crystal of molecules, the gap in r²SCAN+rVV10 was typically 35 to 45% narrower than by G₀W₀ in our tests."], "structure": {"cell": {"a": 18.905, "b": 6.7, "c": 10.677, "beta": 92.76}, "sites": [["C", "4i", 0.03, 0, 0.2824], ["C", "4i", 0.0906, 0, 0.3622], ["C", "4i", 0.0956, 0, 0.112], ["C", "4i", 0.0946, 0, 0.7396], ["C", "4i", 0.1531, 0, 0.3011], ["C", "4i", 0.2235, 0, 0.8645], ["C", "4i", 0.3416, 0, 0.7241], ["C", "4i", 0.3469, 0, 0.8549], ["C", "4i", 0.4058, 0, 0.6673], ["C", "4i", 0.4662, 0, 0.8528], ["C", "8j", 0.1258, 0.1811, 0.7718], ["C", "8j", 0.1916, 0.1814, 0.8357], ["H", "4i", 0.0877, 0, 0.4629], ["H", "4i", 0.0972, 0, 0.0105], ["H", "4i", 0.2917, 0, 0.6704], ["H", "4i", 0.4829, 0, 0.0953], ["H", "8j", 0.0985, 0.3184, 0.7461], ["H", "8j", 0.2187, 0.3187, 0.8611], ["O", "4i", 0.0325, 0, 0.6632], ["O", "4i", 0.2904, 0, 0.9265], ["N", "4i", 0.0315, 0, 0.1584], ["N", "4i", 0.1576, 0, 0.1772], ["N", "4i", 0.4088, 0, 0.9197], ["N", "4i", 0.4685, 0, 0.7281], ["Cl", "4i", 0.2323, 0, 0.3901], ["Cl", "4i", 0.4056, 0, 0.5055]], "relaxed_in": "r²SCAN+rVV10", "starting_structure": "a measured one from the Crystallography Open Database"}, "values": {"filled_shells": {"C 2p": {"electrons_per_atom": 2.6, "centre_eV": -4.8, "lower_mark_eV": -9.4, "upper_mark_eV": -0.5}, "H 1s": {"electrons_per_atom": 0.7, "centre_eV": -5.55, "lower_mark_eV": -9.7, "upper_mark_eV": -2.4}, "O 2p": {"electrons_per_atom": 4.3, "centre_eV": -4.69, "lower_mark_eV": -9.8, "upper_mark_eV": -0.7}, "N 2p": {"electrons_per_atom": 3.7, "centre_eV": -3.33, "lower_mark_eV": -9.8, "upper_mark_eV": -0.4}, "Cl 3p": {"electrons_per_atom": 5.1, "centre_eV": -2.65, "lower_mark_eV": -6.1, "upper_mark_eV": -1.0}}, "shares_within_0.3_eV_of_the_valence_band_top_percent": {"C 2p": 72, "N 2p": 13, "O 2p": 8, "Cl 3p": 2, "the rest": 4}, "shares_within_0.3_eV_of_the_conduction_band_bottom_percent": {"C 2p": 74, "N 2p": 16, "Cl 3p": 4, "the rest": 6}, "shares_of_the_highest_filled_state_percent": {"C 2p": 69, "N 2p": 17, "O 2p": 7, "Cl 3p": 1, "the rest": 5}, "shares_of_the_lowest_empty_state_percent": {"C 2p": 75, "N 2p": 15, "Cl 3p": 4, "the rest": 6}}, "ground_state": {"method": "r²SCAN+rVV10", "program": "our DFT code", "energy_above_hull_meV_per_atom": 343, "magnetic_order": "none"}, "notes_on_the_results": {"notes": ["The remaining notes are on the crystal's structure and ground state.", "Its volume ends 6% smaller than in the measured structure from which it began. The calculation leaves out thermal and zero-point expansion."]}, "run_times": {"this_property": ["Our DFT code, r²SCAN+rVV10 single point with density of states (60 atoms, 48 k-points, 486-point k-mesh for the density of states): 3.7 min on 16 vCPUs (Intel Xeon)."]}}